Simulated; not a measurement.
{"formula": "NiPt6Ga", "space_group": "P4/mmm", "property": "Bader charges", "method": {"name": "r²SCAN, with Bader's analysis of the density", "program": "our DFT code", "known_error": "In our tests on over 100 crystals, our DFT code's and VASP's mean charges of an element differed by 0.01 e in the median, and by about 0.3 e at most, in perchlorates, where our DFT code's match a calculation with all the electrons."}, "notes": ["Sites are numbered by element in the order of the structure's list, and are given only where an element's atoms differ by 0.05 e or more.", "A Bader charge is not an oxidation state: in a salt it's usually smaller, and in an alloy it also counts how the atoms share the space.", "Our own script averages the atoms' charges, and gives any maximum of the density on a bond between two like atoms of a non-metal or metalloid to those atoms.", "Electrons between the atoms, as in an electride, count as an atom's unless the density has a maximum there.", "The values leave out spin–orbit coupling.", "The remaining notes are on the crystal's structure and ground state.", "r²SCAN can give a metal moments that are too large, or that the real one lacks, and can choose the wrong order."], "caution": "The crystal's structure or ground state is in some doubt; see the notes after the results.", "values": {"mean_charges_e": {"Ni": 0.62, "Pt": -0.27, "Ga": 1.01}, "charges_of_unlike_sites_e": {"Pt1": -0.2, "Pt2": -0.34, "Pt3": -0.27}, "mean_basin_volumes_Å3": {"Ni": 9.9, "Pt": 16.2, "Ga": 10.2}}, "structure": {"cell": {"a": 3.891, "c": 7.756}, "sites": [["Ni", "1a", 0, 0, 0], ["Pt", "1c", 0.5, 0.5, 0], ["Pt", "1d", 0.5, 0.5, 0.5], ["Pt", "4i", 0, 0.5, 0.2472], ["Ga", "1b", 0, 0, 0.5]], "relaxed_in": "r²SCAN", "starting_structure": "a calculated one from the Alexandria database"}, "ground_state": {"method": "r²SCAN", "program": "our DFT code", "energy_above_hull_meV_per_atom": 39, "magnetic_order": "antiferromagnetic"}, "notes_on_the_results": {"notes": ["The remaining notes are on the crystal's structure and ground state.", "In its magnetic order, a distortion strains the crystal by up to 0.2% and shifts atoms by up to 0.02 Å, which is averaged out in the structure that is given."]}, "run_times": {"this_property": ["Our DFT code, r²SCAN single point with Bader charges (32 atoms, 240 k-points, spin-polarised): 11 min on 16 vCPUs (Intel Xeon)."]}}